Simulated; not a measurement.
{"formula": "MgTiF6", "space_group": "R-3", "property": "surface energy and band edges", "of": {"face": "(1 0 -1 1)", "termination": "half a plane of Mg, with F at 0.76 Å beneath it as cut"}, "method": {"name": "r²SCAN on a slab", "program": "dft"}, "notes": ["The cut leaves half of one plane on each side, and a face that ends in a whole plane can have very different values.", "The cut breaks 12.2 Mg–F (1.98 Å) bonds per nm², for the two new faces together.", "The slab is bare and stoichiometric. A learned potential (PET-OMat) chose its cut and starting positions, from which r²SCAN relaxed it, with its middle held.", "The remaining notes are on the crystal's structure and ground state.", "The gap of a halide in r²SCAN is typically 25 to 35% too narrow, by our tests."], "caution": "Some of these results are doubtful; see the notes after them.", "structure": {"cell": {"a": 5.241, "c": 13.344}, "sites": [["Mg", "3a", 0, 0, 0], ["Ti", "3b", 0, 0, 0.5], ["F", "18f", 0.0101, 0.425, 0.2475]], "relaxed_in": "r²SCAN", "starting_structure": "a calculated one from the Materials Project", "slab": {"atoms": 48, "thickness_A": 12.9, "surface_cell": {"a": 5.24, "b": 9.4, "gamma": 90.0}}}, "values": {"surface_energy_J_per_m2": null, "ionisation_energy_eV": null, "electron_affinity_eV": null}, "ground_state": {"method": "r²SCAN", "program": "dft", "energy_above_hull_meV_per_atom": 0, "magnetic_order": "none"}, "notes_on_the_results": {"notes": ["More than 3.5 Å below the face, neighbouring atoms move 0.5 Å against each other as the slab relaxes, so it may no longer be a piece of this crystal. So its figures are unreliable, and none is given as a value."], "on_the_method": {"known_error": "None applies, since it gives no value."}}, "run_times": {"this_property": ["The learned potential PET-OMat, first guess at the structure, which DFT may not use (8 atoms): 10 s on 4 vCPUs (AMD EPYC).", "The learned potential PET-OMat, screening and relaxations of candidate slabs, 3 runs (at most 128 atoms): from 2.0 min (1 face) to 7.9 min (13 faces) on 16 vCPUs (AMD EPYC), summing to 13 min.", "r²SCAN relaxation in a fixed cell, 5 runs (cell with vacuum): from 21 s (24 atoms, 12 k-points, 9 steps) to 58 s (48 atoms, 9 k-points, 7 steps) on 16 vCPUs (Intel Xeon), summing to 3.4 min.", "r²SCAN single point, 6 runs: from 5 s (8 atoms, 112 k-points) to 22 s (24 atoms, 16 k-points, cell with vacuum) on 4 vCPUs (Intel Xeon), summing to 77 s.", "r²SCAN single point, 4 runs (cell with vacuum): from 18 s (32 atoms, 12 k-points) to 39 s (48 atoms, 12 k-points) on 16 vCPUs (Intel Xeon), summing to 1.9 min.", "r²SCAN single point with band energies, 2 runs (cell with vacuum): 54 s (48 atoms, 12 k-points, bands at 29 k-points) and 64 s (40 atoms, 16 k-points, bands at 38 k-points) on 16 vCPUs (Intel Xeon).", "r²SCAN single point with band energies (8 atoms, 4×4×4 k-mesh, bands at 1 k-point): 3 s on 4 vCPUs (Intel Xeon).", "HSE06 single point (8 atoms, 4×4×4 k-mesh): 6 s on 16 vCPUs (AMD EPYC).", "HSE06 single point, 2 runs (cell with vacuum): 51 s (24 atoms, 9 k-points) and 78 s (32 atoms, 6 k-points) on 16 vCPUs (Intel Xeon).", "Together these used 6.0 vCPU-hours.", "These runs were for 3 cuts of its faces together."]}}